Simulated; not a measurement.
{"formula": "C17H13N3OS", "space_group": "P2_1/m", "property": "band gap", "method": {"name": "HSE06, without phonons or spin–orbit coupling, but for the values that name the coupling", "program": "dft", "known_error": ""}, "notes": ["Coordinates of k are in the reciprocal axes of the conventional cell."], "structure": {"cell": {"a": 10.217, "b": 6.697, "c": 10.496, "beta": 102.38}, "sites": [["C", "2e", 0.0102, 0.25, 0.0379], ["C", "2e", 0.015, 0.25, 0.1716], ["C", "2e", 0.1302, 0.25, 0.993], ["C", "2e", 0.1396, 0.25, 0.2566], ["C", "2e", 0.2545, 0.25, 0.0783], ["C", "2e", 0.258, 0.25, 0.2111], ["C", "2e", 0.5258, 0.25, 0.8344], ["C", "2e", 0.6611, 0.25, 0.8266], ["C", "2e", 0.6964, 0.25, 0.4888], ["C", "2e", 0.7002, 0.25, 0.7084], ["C", "2e", 0.7608, 0.25, 0.9485], ["C", "2e", 0.835, 0.25, 0.6998], ["C", "2e", 0.8414, 0.25, 0.5644], ["C", "2e", 0.9309, 0.25, 0.814], ["C", "2e", 0.9471, 0.25, 0.508], ["C", "4f", 0.3412, 0.5622, 0.5909], ["H", "2e", 0.0494, 0.25, 0.5636], ["H", "2e", 0.1436, 0.25, 0.3606], ["H", "2e", 0.3447, 0.25, 0.0401], ["H", "2e", 0.3539, 0.25, 0.2798], ["H", "2e", 0.6378, 0.25, 0.0595], ["H", "2e", 0.9325, 0.25, 0.4029], ["H", "2e", 0.9221, 0.25, 0.2044], ["H", "4f", 0.2868, 0.5559, 0.6697], ["H", "4f", 0.3169, 0.0707, 0.5303], ["H", "4f", 0.4483, 0.5602, 0.6338], ["O", "2e", 0.6164, 0.25, 0.5925], ["N", "2e", 0.4148, 0.25, 0.8446], ["N", "2e", 0.7383, 0.25, 0.0642], ["N", "2e", 0.8968, 0.25, 0.9342], ["S", "2e", 0.1006, 0.25, 0.8235]], "relaxed_in": "r²SCAN+rVV10", "starting_structure": "a measured one from the Crystallography Open Database"}, "values": {"band_gap_eV": 2.61, "gap_type": "indirect", "valence_top_at": "zone-boundary point k = (0.5, 0, −0.5)", "conduction_bottom_at": "Γ", "least_direct_gap_eV": 2.65, "least_direct_gap_at": "zone-boundary point k = (0, 0, 0.5)", "band_gap_with_spin_orbit_eV": 2.61}, "ground_state": {"method": "r²SCAN+rVV10", "program": "dft", "energy_above_hull_meV_per_atom": 250, "band_gap_eV": 2.02, "magnetic_order": "none"}, "notes_on_the_results": {"notes": ["Spin–orbit coupling doesn't change the gap in r²SCAN on this structure, and so is taken not to change HSE06's."]}, "run_times": {"this_property": ["HSE06 single point with band energies (70 atoms, 18 k-points, bands at 6 k-points): 43 s on 32 vCPUs (Intel Xeon).", "r²SCAN single point, 2 runs (70 atoms): 7 s (18 k-points) and 48 s (54 k-points) on 16 vCPUs.", "r²SCAN single point with band energies, 2 runs (70 atoms, 18 k-points): 13 s (bands at 27 k-points) and 20 s (bands at 51 k-points) on 16 vCPUs (AMD EPYC).", "r²SCAN+SOC single point with band energies (70 atoms, 18 k-points, with a search for the band edges over many further k-points): 27 s on 16 vCPUs (AMD EPYC).", "Together these used 54 vCPU-minutes.", "Of these, the runs added for a study of the band edges with spin–orbit coupling (methods run: r²SCAN, r²SCAN+SOC) used 31 vCPU-minutes.", "A calculation may also rest on runs that weren't added for it."]}}